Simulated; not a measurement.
{"formula": "SrCa(SO4)2", "space_group": "P-3m1", "property": "shifts of the vibrations at Γ with pressure", "method": {"name": "harmonic modes at Γ, from force constants by perturbation theory in r²SCAN, in cells with 2% less and more volume, with the shape and atoms relaxed", "program": "The DFT code, with our own scripts for the modes and their slopes", "known_error": "In our tests on 14 insulators without moments, half of 62 measured slopes, all under 10 cm⁻¹ per GPa, were met within 0.4, and nine in ten within 1.1."}, "notes": ["A Grüneisen parameter is −d ln ν/d ln V, and a slope is that times the frequency over the bulk modulus, both at zero pressure and 0 K.", "A line whose frequency is imaginary or zero is given no shift.", "Under 50 cm⁻¹ neither a Grüneisen parameter nor a slope counts as a value, since a small error in the forces can change them much.", "In our tests, two codes' Grüneisen parameters differed by up to 0.15 for lines above 170 cm⁻¹, and mostly by up to 0.4 for those from 90 to 150, and none under 90 was compared. For a line near 90 cm⁻¹ that pressure softens fast, they were −5.9 and −4.4.", "Polar modes are taken at their transverse frequencies.", "A negative frequency is an imaginary one.", "The remaining notes are on the crystal's structure and ground state.", "The gap in r²SCAN is typically 20 to 30% too narrow, by our tests."], "caution": "Some of these results are doubtful; see the notes after them.", "values": {"highest_mode_slope_cm-1_per_GPa": 4.0, "highest_mode_gruneisen_parameter": 0.21, "least_gruneisen_parameter_of_modes_from_50_cm-1": -18.4, "modes": [{"frequency_cm-1": -49, "symmetry": "Eu", "allowed_in": "infrared", "gruneisen_parameter": null, "slope_cm-1_per_GPa": null, "kinetic_energy_and_motion": "O 49%, Sr 40%"}, {"frequency_cm-1": 37, "symmetry": "A2g", "allowed_in": "neither Raman nor infrared", "gruneisen_parameter": null, "slope_cm-1_per_GPa": null, "kinetic_energy_and_motion": "O 100%; turns SO₄ groups"}, {"frequency_cm-1": 52, "symmetry": "A1u", "allowed_in": "neither Raman nor infrared", "gruneisen_parameter": -18.4, "slope_cm-1_per_GPa": -15.1, "kinetic_energy_and_motion": "O 100%; turns SO₄ groups"}, {"frequency_cm-1": 116, "symmetry": "Eg", "allowed_in": "Raman", "gruneisen_parameter": 2.9, "slope_cm-1_per_GPa": 5.3, "kinetic_energy_and_motion": "O 84%, S 16%; shifts SO₄ groups"}, {"frequency_cm-1": 141, "symmetry": "Eu", "allowed_in": "infrared", "gruneisen_parameter": 3.7, "slope_cm-1_per_GPa": 8.2, "kinetic_energy_and_motion": "O 64%, Sr 32%; turns SO₄ groups"}, {"frequency_cm-1": 173, "symmetry": "Eg", "allowed_in": "Raman", "gruneisen_parameter": 2.44, "slope_cm-1_per_GPa": 6.7, "kinetic_energy_and_motion": "O 86%; turns SO₄ groups"}, {"frequency_cm-1": 178, "symmetry": "A2u", "allowed_in": "infrared", "gruneisen_parameter": 3.21, "slope_cm-1_per_GPa": 9.0, "kinetic_energy_and_motion": "Sr 68%, O 19%"}, {"frequency_cm-1": 191, "symmetry": "A1g", "allowed_in": "Raman", "gruneisen_parameter": 2.12, "slope_cm-1_per_GPa": 6.4, "kinetic_energy_and_motion": "O 62%, S 38%; shifts SO₄ groups"}, {"frequency_cm-1": 213, "symmetry": "Eu", "allowed_in": "infrared", "gruneisen_parameter": 1.72, "slope_cm-1_per_GPa": 5.8, "kinetic_energy_and_motion": "Ca 78%, O 19%"}, {"frequency_cm-1": 314, "symmetry": "A2u", "allowed_in": "infrared", "gruneisen_parameter": 1.78, "slope_cm-1_per_GPa": 8.8, "kinetic_energy_and_motion": "Ca 87%"}, {"frequency_cm-1": 439, "symmetry": "Eu", "allowed_in": "infrared", "gruneisen_parameter": 0.29, "slope_cm-1_per_GPa": 2.0, "kinetic_energy_and_motion": "O 100%; bends SO₄ groups"}, {"frequency_cm-1": 445, "symmetry": "Eg", "allowed_in": "Raman", "gruneisen_parameter": 0.31, "slope_cm-1_per_GPa": 2.1, "kinetic_energy_and_motion": "O 100%; bends SO₄ groups"}, {"frequency_cm-1": 609, "symmetry": "A2u", "allowed_in": "infrared", "gruneisen_parameter": 0.24, "slope_cm-1_per_GPa": 2.3, "kinetic_energy_and_motion": "O 77%, S 22%; bends SO₄ groups"}, {"frequency_cm-1": 618, "symmetry": "Eu", "allowed_in": "infrared", "gruneisen_parameter": 0.2, "slope_cm-1_per_GPa": 1.9, "kinetic_energy_and_motion": "O 70%, S 28%; bends SO₄ groups"}, {"frequency_cm-1": 619, "symmetry": "Eg", "allowed_in": "Raman", "gruneisen_parameter": 0.18, "slope_cm-1_per_GPa": 1.8, "kinetic_energy_and_motion": "O 73%, S 27%; bends SO₄ groups"}, {"frequency_cm-1": 631, "symmetry": "A1g", "allowed_in": "Raman", "gruneisen_parameter": 0.3, "slope_cm-1_per_GPa": 3.0, "kinetic_energy_and_motion": "O 84%, S 16%; bends SO₄ groups"}, {"frequency_cm-1": 1026, "symmetry": "A2u", "allowed_in": "infrared", "gruneisen_parameter": 0.43, "slope_cm-1_per_GPa": 7.0, "kinetic_energy_and_motion": "O 100%; stretches S–O symmetrically"}, {"frequency_cm-1": 1027, "symmetry": "A1g", "allowed_in": "Raman", "gruneisen_parameter": 0.39, "slope_cm-1_per_GPa": 6.3, "kinetic_energy_and_motion": "O 100%; stretches S–O symmetrically"}, {"frequency_cm-1": 1099, "symmetry": "Eu", "allowed_in": "infrared", "gruneisen_parameter": 0.43, "slope_cm-1_per_GPa": 7.5, "kinetic_energy_and_motion": "O 57%, S 43%; stretches S–O antisymmetrically"}, {"frequency_cm-1": 1101, "symmetry": "Eg", "allowed_in": "Raman", "gruneisen_parameter": 0.45, "slope_cm-1_per_GPa": 7.9, "kinetic_energy_and_motion": "O 57%, S 43%; stretches S–O antisymmetrically"}, {"frequency_cm-1": 1159, "symmetry": "A2u", "allowed_in": "infrared", "gruneisen_parameter": 0.23, "slope_cm-1_per_GPa": 4.3, "kinetic_energy_and_motion": "O 56%, S 44%; stretches S–O antisymmetrically"}, {"frequency_cm-1": 1202, "symmetry": "A1g", "allowed_in": "Raman", "gruneisen_parameter": 0.21, "slope_cm-1_per_GPa": 4.0, "kinetic_energy_and_motion": "O 55%, S 45%; stretches S–O antisymmetrically"}], "bulk_modulus_GPa": 63, "percent_change_of_axes_for_1_percent_of_volume": {"a": 0.28, "c": 0.45}}, "structure": {"cell": {"a": 5.276, "c": 7.378}, "sites": [["Sr", "1a", 0, 0, 0], ["Ca", "1b", 0, 0, 0.5], ["S", "2d", "1/3", "2/3", 0.2139], ["O", "2d", "1/3", "2/3", 0.0147], ["O", "6i", 0.1807, 0.8193, 0.2812]], "relaxed_in": "r²SCAN", "starting_structure": "a calculated one from the Alexandria database"}, "ground_state": {"method": "r²SCAN", "program": "dft", "energy_above_hull_meV_per_atom": 48, "magnetic_order": "none"}, "notes_on_the_results": {"notes": ["The line at 37 cm⁻¹ would turn imaginary within the range of volume, so its slope holds only close to the relaxed crystal.", "The lowest frequency is too near zero to tell whether the crystal would distort, since for such a vibration a real one under 60 cm⁻¹ can't be told from an imaginary one.", "Its harmonic spectrum, by frozen waves, has a mode of 52i cm⁻¹ at A, so the crystal may distort at 0 K, and all of this is for the undistorted structure."]}, "run_times": {"this_property": ["r²SCAN relaxation in a fixed cell, 5 runs (12 atoms, 240 k-points): from 7 s (1 step) to 12 s (5 steps) on 16 vCPUs (AMD EPYC), summing to 46 s.", "r²SCAN DFPT Γ-point phonons with their ground state, 3 runs (12 atoms, 75 k-points): 20 to 32 s each on 16 vCPUs (Intel Xeon), summing to 75 s.", "Together these used 32 vCPU-minutes."]}}